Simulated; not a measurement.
{"formula": "LiMnCl3", "space_group": "R-3", "property": "effective masses", "method": {"name": "r²SCAN+U without spin–orbit coupling or phonons, as the bare bands' conductivity masses, averaged over each edge's carriers at 300 K", "program": "The DFT code and BoltzTraP2 26.3.1"}, "notes": ["A carrier's mass is the harmonic mean over directions.", "The distance to the next band is the least at one k-point, among the states within 0.1 eV of the edge.", "The moments are held in their order, which a real crystal may have lost at 300 K. Another order, even of nearly the same energy, can halve or double a heavy mass.", "Values are capped at 50 mₑ. A heavier mass is only rough, and the interpolation's noise can make it far too light.", "These masses can depend strongly on the U, and with the same U two codes differed by a quarter in one of our tests. Real carriers in such a crystal may hop as small polarons, which are left out.", "The remaining notes are on the crystal's structure and ground state.", "In our tests on five chlorides and bromides, the gap in r²SCAN with a U was up to 1.5 eV too narrow.", "r²SCAN+U can choose the wrong magnetic order, or give one to a crystal that really has none."], "caution": "Some of these results are doubtful; see the notes after them.", "structure": {"cell": {"a": 6.389, "c": 17.578}, "sites": [["Li", "6c", 0, 0, 0.147], ["Mn", "6c", 0, 0, 0.3433], ["Cl", "18f", 0.0063, 0.3172, 0.2507]], "relaxed_in": "r²SCAN+U (U = 1.7 eV on Mn)", "starting_structure": "a calculated one, made by putting other elements into a structure from the Materials Project or the Crystallography Open Database and relaxing it with the learned potential PET-OMat"}, "values": {"electron_mass_mₑ": 4.1, "electron_masses_by_direction_mₑ": {"in the ab plane": 2.8, "along c": "over 50"}, "electron_density_of_states_mass_mₑ": 9.7, "effective_density_of_conduction_states_at_300_K_per_cm3": 7.5e+20, "distance_to_the_next_conduction_band_of_its_spin_eV": 0.0, "hole_mass_mₑ": 5.3, "hole_masses_by_direction_mₑ": {"in the ab plane": 3.6, "along c": "over 50"}, "hole_density_of_states_mass_mₑ": 9.6, "effective_density_of_valence_states_at_300_K_per_cm3": 7.5e+20, "distance_to_the_next_valence_band_of_its_spin_eV": 0.0}, "ground_state": {"method": "r²SCAN+U", "program": "dft", "energy_above_hull_meV_per_atom": 13, "magnetic_order": "antiferromagnetic"}, "notes_on_the_results": {"notes": ["Electrons: 2.76 mₑ in the ab plane and 430 along c, with a harmonic mean of 4.12. Their density-of-states mass, with all bands and valleys, is 9.65 mₑ. At the edge's own wavevector, the next band of its spin lies 0.19 eV higher. Among the states within 0.1 eV of the edge, that vertical distance falls to zero.", "Holes: 3.56 mₑ in the ab plane and 650 along c, with a harmonic mean of 5.32. Their density-of-states mass, with all bands and valleys, is 9.64 mₑ. At the edge's own wavevector, the next band of its spin lies 0.25 eV lower. Among the states within 0.1 eV of the edge, that vertical distance falls to zero.", "The magnetic cell is twice as large as the crystal's primitive cell. That folds the bands, so the next band can be the same one, brought from another wavevector."], "on_the_method": {"known_error": "We have no test on magnets or on bands as narrow as its electrons' and holes', whose masses depend strongly on the functional and the U, and whose real carriers often hop as small polarons."}}, "run_times": {"this_property": ["r²SCAN+U single point with band energies, 5 runs (20 atoms, 108 k-points, spin-polarised): from 11 s (bands at 1 k-point) to 96 s (bands at 320 k-points) on 16 vCPUs (Intel Xeon), summing to 4.3 min.", "BoltzTraP2, band interpolation and Boltzmann transport (20 atoms, 16 bands, 265 irreducible k-points): 6 s on 4 vCPUs (Intel Xeon).", "Together these used 69 vCPU-minutes."]}}